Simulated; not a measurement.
{"formula": "Rb2CoCl4", "space_group": "Pnma", "property": "effective masses", "method": {"name": "r²SCAN+U+rVV10 without spin–orbit coupling or phonons, as the bare bands' conductivity masses, averaged over each edge's carriers at 300 K", "program": "The DFT code and BoltzTraP2 26.3.1"}, "notes": ["A carrier's mass is the harmonic mean over directions.", "The distance to the next band is the least at one k-point, among the states within 0.1 eV of the edge.", "A density-of-states mass is that of one band with both spins which would hold as many carriers.", "The moments are held in their order, which a real crystal may have lost at 300 K. Another order, even of nearly the same energy, can halve or double a heavy mass.", "Values are capped at 50 mₑ. A heavier mass is only rough, and the interpolation's noise can make it far too light.", "These masses can depend strongly on the U, and with the same U two codes differed by a quarter in one of our tests. Real carriers in such a crystal may hop as small polarons, which are left out.", "Coordinates of k are in the reciprocal axes of the conventional cell.", "The remaining notes are on the crystal's structure and ground state.", "In our tests on five chlorides and bromides, the gap in r²SCAN with a U was up to 1.5 eV too narrow.", "r²SCAN+U+rVV10 can choose the wrong magnetic order, or give one to a crystal that really has none."], "caution": "Some of these results are doubtful; see the notes after them.", "structure": {"cell": {"a": 9.251, "b": 7.089, "c": 12.514}, "sites": [["Rb", "4c", 0.0189, 0.25, 0.1742], ["Rb", "4c", 0.3724, 0.25, 0.9129], ["Co", "4c", 0.2746, 0.25, 0.5754], ["Cl", "4c", 0.0184, 0.25, 0.9086], ["Cl", "4c", 0.1839, 0.25, 0.4068], ["Cl", "8d", 0.1767, 0.5064, 0.6538]], "relaxed_in": "r²SCAN+U+rVV10 (U = 2.3 eV on Co)", "starting_structure": "a calculated one from the Materials Project"}, "values": {"electron_mass_mₑ": 16, "electron_masses_by_direction_mₑ": {"along a": 9.8, "along b": 11, "along c": "over 50"}, "electron_density_of_states_mass_mₑ": 5.1, "effective_density_of_conduction_states_at_300_K_per_cm3": 2.9e+20, "conduction_bottom_at": "Γ", "distance_to_the_next_conduction_band_of_its_spin_eV": 0.0, "distance_to_the_conduction_bottom_of_the_other_spin_eV": 0.07, "hole_mass_mₑ": 9.5, "hole_masses_by_direction_mₑ": {"along b": 5.0, "along a": 12, "along c": 34}, "hole_density_of_states_mass_mₑ": 4.4, "effective_density_of_valence_states_at_300_K_per_cm3": 2.4e+20, "valence_top_at": "zone-boundary point k = (0, 0.5, 0)", "distance_to_the_next_valence_band_of_its_spin_eV": 0.0, "distance_to_the_valence_top_of_the_other_spin_eV": 0.07}, "ground_state": {"method": "r²SCAN+U+rVV10", "program": "dft", "energy_above_hull_meV_per_atom": 1, "magnetic_order": "ferrimagnetic", "kind_of_order_is_decided_in_this_method": false}, "notes_on_the_results": {"notes": ["Electrons, whose edge lies at Γ: 9.85 mₑ along a, 11.3 along b and 310 along c, with a harmonic mean of 15.5. Their density-of-states mass, that of one band with both spins which would hold as many carriers as all their valleys do, is 5.10 mₑ. At the edge's own wavevector, the next band of its spin lies 0.08 eV higher. Among the states within 0.1 eV of the edge, that vertical distance falls to zero. The other spin's edge lies about 0.07 eV higher.", "A check of the slopes at some points suggests that the interpolation makes the holes about 8% too heavy.", "The remaining notes are on the crystal's structure and ground state.", "The crystal's relaxation began in space group Pna2_1 with 28 atoms in the primitive cell, and ended within 0.03 Å of the higher symmetry of space group Pnma.", "The magnetic order is undecided, since the lowest states are too close to rank with confidence.", "The gap depends on the order: in r²SCAN+U+rVV10 and on the same k-points, another state, with opposed spins and no net moment, has a gap that is 0.07 eV wider."], "on_the_method": {"known_error": "We have no test on magnets or on bands as narrow as its electrons' and holes', whose masses depend strongly on the functional and the U, and whose real carriers often hop as small polarons."}}, "run_times": {"this_property": ["r²SCAN+U+rVV10 single point with band energies, 7 runs (28 atoms, 48 k-points, spin-polarised): from 1.7 min (bands at 37 k-points) to 6.3 min (bands at 271 k-points) on 16 vCPUs, summing to 29 min.", "BoltzTraP2, band interpolation and Boltzmann transport (28 atoms, 25 bands, 320 irreducible k-points): 6 s on 4 vCPUs (Intel Xeon).", "Together these used 7.8 vCPU-hours."]}}